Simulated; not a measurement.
{"formula": "MoFeRh6", "space_group": "P4/mmm", "property": "magnetocrystalline anisotropy and orbital moments", "method": {"name": "r²SCAN with spin–orbit coupling, in the projected form, by second variation, summed by tetrahedra", "program": "dft", "known_error": "On 20 ferromagnetic metals in our tests, given their measured structures and orders, it had the measured easy direction for 16 and the anisotropy constant within a factor of two for 10, but another order can reverse its sign. r²SCAN has no unique form for spins that can tilt. On 60 random magnets with small cells, in the DFT code but with smearing, older PAW data and coarser k-meshes, the spin–orbit part in its multicollinear form, which we trust less, differed from the projected form's by a median of 21%, and had the other sign for 6. In the projected form, second variation came within 10% of self-consistent runs for 56 of the 58 of those that had both."}, "notes": ["In the calculated order, spins are parallel out to 5.39 Å, and opposed in 1/3 of the Fe–Fe pairs at 7.61 Å and in half at 8.51 Å. The real crystal's pattern can be another.", "The anisotropy is for 0 K, and includes the dipolar energy. We haven't tested the orbital moments against measurements.", "An element's sites are numbered as they come in the structure.", "The remaining notes are on the crystal's structure and ground state.", "r²SCAN puts the magnetic metals Cr, Fe and Co too low in energy beside many of their compounds, so one that has been made can seem unstable, most of all where that element is among its competing phases.", "r²SCAN can give a metal moments that are too large, or that the real one lacks, and can choose the wrong order."], "values": {"anisotropy_constant_MJ_per_m3": -0.7, "anisotropy_energy_meV_per_magnetic_atom": -0.48, "easy_plane_at_right_angles_to": "c", "direction_is_clear_of_the_k_point_error": true, "orbital_moments_μB": {"spins along c": {"Fe": 0.06, "Rh2": 0.01, "Rh3": 0.007}, "spins along a": {"Fe": 0.063, "Rh2": 0.009, "Rh3": 0.008}}}, "structure": {"cell": {"a": 3.808, "c": 7.601}, "sites": [["Mo", "1a", 0, 0, 0], ["Fe", "1b", 0, 0, 0.5], ["Rh", "1c", 0.5, 0.5, 0], ["Rh", "1d", 0.5, 0.5, 0.5], ["Rh", "4i", 0, 0.5, 0.2484]], "relaxed_in": "r²SCAN", "starting_structure": "a calculated one from the Alexandria database"}, "ground_state": {"method": "r²SCAN", "program": "dft", "energy_above_hull_meV_per_atom": 10, "magnetic_order": "antiferromagnetic"}, "notes_on_the_results": {"notes": ["Spin–orbit coupling is added to the collinear state by second variation. In r²SCAN the spin moments within atomic spheres are Fe ±3.45, Rh2 ±0.30, Rh3 ±0.16 μB.", "The spins lie in the plane at right angles to c. Along c they cost 0.48 meV per magnetic atom more, so K = −0.70 MJ/m³, to within about 0.08 from the k-points and how they are summed.", "In meV per magnetic atom, the energy along a less that along c is made of −0.372 from spin–orbit coupling in second variation with smearing, −0.003 from removing the smearing and −0.104 from the dipolar fields between the atoms (without a sample's shape). Half the change in each element's spin–orbit energy is Mo +0.020, Fe +0.055, Rh −0.432. That splits what two elements cause together equally between them, and would add up to the first part if second order were exact.", "Orbital moments are means over a site's atoms, projected on orthogonalised (Löwdin) atomic orbitals, in second variation, and positive where parallel to the atom's spin.", "The dipolar part is summed over the spin density of the run without spin–orbit coupling. It leaves out each atom's field on itself, taking an atom to be all the points that lie nearest to it.", "In its projected form, r²SCAN sees the spin density only along the direction that is being tested, so a tilt of the spins away from that direction has no exchange field.", "The finest k-mesh has 1,600 points. The directions' energies are summed on it by tetrahedra, which have no smearing but converge more slowly with the k-mesh. The density, the spin and orbital moments and the elements' shares have a Gaussian smearing of 0.1 eV. The PAW data and the cutoff, of 561 eV, are the defaults of the DFT code."]}, "run_times": {"this_property": ["r²SCAN single point (16 atoms, 200 k-points, spin-polarised): 71 s on 8 vCPUs (Intel Xeon).", "NumPy and SciPy, dipolar sum over the spin density: 16 s on 8 vCPUs (Intel Xeon).", "r²SCAN single point with force-theorem magnetic anisotropy, continued from the converged state (16 atoms, 200 k-points, 1,600-point k-mesh for the non-self-consistent bands, spin-polarised): 11 min on 8 vCPUs (Intel Xeon).", "Together these used 1.7 vCPU-hours."]}}